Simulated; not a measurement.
{"material": "amorphous Zr₀.₇Sc₀.₃O₁.₈₅ on 4H-SiC", "family": "amorphous insulators on GaN and silicon carbide", "design": {"channel": "4H-SiC", "host": "Zr", "guest": "Sc", "share": 0.3, "nitrogen": 0}, "what": "one cell of amorphous Zr₀.₇Sc₀.₃O₁.₈₅", "formula": "Sc10Zr24O63", "method": "Quenched from the melt with the learned potential PET-MAD, which also gave the vibrations, and relaxed with its cell in r²SCAN (our DFT code). The gap with vibrations is from one snapshot, so its difference from the gap at rest is noisy. A gap is at Γ. It passes over one filled level for every 20 anions, and up to as many empty ones that are spread over fewer than ten atoms. The optical permittivity is from r²SCAN in VASP.", "check_against_measurements": {"summary": "Barriers for holes were compared with 18 photoemission values from three groups, mostly of simple oxides on GaN. A change of insulator within one group's values was 0.63 eV off, against 1.03 eV for predicting no change, but among the metal oxides alone it was hardly better than predicting no change. Barriers for electrons failed the same check (1.6 eV off, no better than no change), and oxynitrides, the interface's own dipole and the other properties are unchecked.", "properties": {"barrier for holes": {"bar": "missed, with an error in a change of 0.63 eV, where 0.5 was allowed and predicting no change gives 1.03", "least_change_taken_as_resolved": "0.65 eV"}}, "failed": {"barrier for electrons": "an error in a change of 1.63 eV, against a bar of 0.50 and 1.60 for predicting no change"}}, "known_limit": "Against 12 measured cases on GaN and SiC, ten of this method's conduction edges were within about 0.8 eV, as often high as low. MgO's was about 3 eV too low, and that of an oxide of Al and Ti 1.5 eV too high. So a change in the barrier for electrons between insulators was no better than predicting none.", "caveats": ["By our own rule, a cell is partly crystallised if its cations' strongest Bragg peak is over half a perfect crystal's. Glassy ones have 0.15 to 0.4 of it, and some lie between.", "The hybrid's gaps of these glasses can miss those of real films by about 2 eV either way. Silica's is 9.9 eV against a measured 8.9 (Afanas'ev and Stesmans, 2000), and MgO's barriers on GaN are 2.3 eV for holes and 0.1 for electrons, against a measured 1.2 and 2.8 (Supardan and colleagues, 2019)."], "quench_ps": 13.8, "partly_crystallised": false, "density_g_cm3": 4.822, "optical_permittivity_zz": 4.334, "gap_ev": {"r2scan": 4.069, "hse06": 5.165, "dielectric_dependent_pbe0": 5.748, "dielectric_dependent_pbe0_with_vibrations": 5.75}, "cations": {"Sc": {"anions_around": 5.8, "median_bond_angstrom": 2.122}, "Zr": {"anions_around": 6.583, "median_bond_angstrom": 2.128}}, "largest_force_left_ev_angstrom": 0.042, "structure_from_learned_potential": {"lattice_angstrom": [[10.749, 0.0, 0.0], [0.0, 10.749, 0.0], [0.0, 0.0, 10.749]], "sites_fractional": [["O", 0.86, 0.9167, 0.8348], ["Sc", 0.1697, 0.7557, 0.4168], ["O", 0.8013, 0.2638, 0.6717], ["O", 0.1409, 0.0664, 0.0128], ["Zr", 0.6759, 0.3349, 0.5111], ["O", 0.6839, 0.4407, 0.8228], ["O", 0.847, 0.301, 0.1387], ["Zr", 0.4748, 0.7276, 0.4727], ["O", 0.6815, 0.829, 0.0211], ["O", 0.0148, 0.8411, 0.3377], ["O", 0.2234, 0.9597, 0.3758], ["O", 0.1741, 0.9931, 0.7772], ["O", 0.4091, 0.0368, 0.9466], ["O", 0.0259, 0.6292, 0.5397], ["Sc", 0.4282, 0.3174, 0.6806], ["Zr", 0.8794, 0.4712, 0.1003], ["O", 0.8091, 0.6406, 0.7364], ["O", 0.102, 0.3577, 0.4093], ["Zr", 0.263, 0.0102, 0.5758], ["O", 0.7727, 0.4868, 0.5743], ["O", 0.3433, 0.1426, 0.6936], ["O", 0.2753, 0.5491, 0.9849], ["Zr", 0.9797, 0.2181, 0.5361], ["Zr", 0.271, 0.14, 0.8665], ["Zr", 0.8011, 0.1752, 0.2796], ["O", 0.0699, 0.3963, 0.0956], ["O", 0.4806, 0.8379, 0.1359], ["O", 0.1842, 0.5202, 0.7483], ["O", 0.5639, 0.2101, 0.5988], ["O", 0.3959, 0.1045, 0.4318], ["O", 0.5384, 0.4516, 0.5861], ["O", 0.1453, 0.8581, 0.5761], ["Zr", 0.6441, 0.7468, 0.2093], ["Sc", 0.4457, 0.4611, 0.973], ["O", 0.7097, 0.0666, 0.414], ["O", 0.114, 0.7615, 0.8266], ["Zr", 0.3899, 0.9529, 0.2739], ["O", 0.9301, 0.0806, 0.1553], ["O", 0.6863, 0.1012, 0.1397], ["Zr", 0.9442, 0.7288, 0.2044], ["Zr", 0.2938, 0.665, 0.7872], ["O", 0.305, 0.3553, 0.5486], ["O", 0.1524, 0.1753, 0.2352], ["O", 0.4062, 0.2851, 0.888], ["O", 0.9558, 0.5391, 0.2554], ["Zr", 0.7925, 0.102, 0.7689], ["Zr", 0.8563, 0.4443, 0.75], ["O", 0.3275, 0.3914, 0.2698], ["O", 0.3457, 0.758, 0.3319], ["O", 0.6497, 0.0455, 0.9134], ["Zr", 0.0238, 0.2123, 0.0454], ["Sc", 0.7289, 0.8195, 0.73], ["Zr", 0.5161, 0.8762, 0.9449], ["O", 0.2415, 0.8958, 0.1491], ["O", 0.564, 0.6184, 0.3386], ["Zr", 0.5583, 0.0354, 0.5208], ["O", 0.9398, 0.4813, 0.9167], ["Sc", 0.5078, 0.4484, 0.2513], ["Zr", 0.0216, 0.8856, 0.7131], ["O", 0.8715, 0.8374, 0.5851], ["Sc", 0.1417, 0.4865, 0.2592], ["O", 0.1401, 0.6665, 0.1823], ["Zr", 0.1574, 0.4779, 0.5579], ["Sc", 0.84, 0.9194, 0.4075], ["O", 0.8833, 0.1499, 0.9283], ["Zr", 0.8463, 0.6532, 0.5271], ["Sc", 0.3251, 0.702, 0.1267], ["O", 0.1344, 0.2731, 0.892], ["Sc", 0.1305, 0.4553, 0.9181], ["Zr", 0.6049, 0.5734, 0.7141], ["Zr", 0.0929, 0.9974, 0.2335], ["O", 0.4845, 0.5892, 0.113], ["O", 0.546, 0.3484, 0.0889], ["O", 0.6253, 0.3237, 0.3346], ["O", 0.4283, 0.1121, 0.1821], ["Zr", 0.534, 0.167, 0.045], ["O", 0.95, 0.0692, 0.6607], ["O", 0.5554, 0.8804, 0.3674], ["Zr", 0.2641, 0.2474, 0.3768], ["O", 0.6737, 0.9874, 0.6653], ["O", 0.4415, 0.5333, 0.8019], ["O", 0.2123, 0.5748, 0.4078], ["O", 0.6407, 0.7136, 0.5768], ["Sc", 0.162, 0.8827, 0.9709], ["O", 0.4263, 0.9042, 0.5707], ["O", 0.7815, 0.6334, 0.1251], ["O", 0.801, 0.7221, 0.3615], ["O", 0.1552, 0.1518, 0.5174], ["O", 0.9949, 0.8616, 0.0724], ["O", 0.7931, 0.8835, 0.2149], ["O", 0.8474, 0.2929, 0.4233], ["Zr", 0.8047, 0.9762, 0.0368], ["O", 0.5636, 0.758, 0.8053], ["O", 0.9464, 0.0747, 0.383], ["O", 0.3364, 0.7855, 0.939], ["O", 0.0106, 0.3755, 0.645], ["O", 0.3483, 0.6715, 0.6085]]}, "structure_after_r2scan": {"lattice_angstrom": [[10.773, 0.425, 0.22], [0.425, 11.062, -0.123], [0.22, -0.123, 10.562]], "sites_fractional": [["O", 0.8617, 0.9195, 0.8348], ["Sc", 0.1629, 0.7287, 0.4141], ["O", 0.805, 0.2661, 0.6707], ["O", 0.1413, 0.0592, 0.0071], ["Zr", 0.6718, 0.3364, 0.5247], ["O", 0.6812, 0.4553, 0.8199], ["O", 0.8481, 0.314, 0.1447], ["Zr", 0.4861, 0.7425, 0.4787], ["O", 0.6718, 0.8658, 0.0327], ["O", 0.0231, 0.8508, 0.3387], ["O", 0.2202, 0.0114, 0.3641], ["O", 0.1782, 0.9902, 0.7664], ["O", 0.4175, 0.0229, 0.9327], ["O", 0.0341, 0.6208, 0.524], ["Sc", 0.4081, 0.3145, 0.6711], ["Zr", 0.886, 0.4798, 0.1074], ["O", 0.8236, 0.6401, 0.7283], ["O", 0.1016, 0.3597, 0.3925], ["Zr", 0.2596, 0.012, 0.573], ["O", 0.7596, 0.4934, 0.5695], ["O", 0.3418, 0.14, 0.6875], ["O", 0.2429, 0.5412, 0.9679], ["Zr", 0.9704, 0.2163, 0.5387], ["Zr", 0.2703, 0.1285, 0.8632], ["Zr", 0.7923, 0.1843, 0.2806], ["O", 0.0703, 0.3966, 0.0863], ["O", 0.4793, 0.8122, 0.1464], ["O", 0.2241, 0.4858, 0.7268], ["O", 0.5653, 0.2112, 0.6106], ["O", 0.4017, 0.1011, 0.4303], ["O", 0.5251, 0.4461, 0.6024], ["O", 0.1544, 0.8594, 0.5593], ["Zr", 0.6622, 0.7724, 0.2211], ["Sc", 0.4157, 0.4451, 0.9863], ["O", 0.7105, 0.0733, 0.4178], ["O", 0.1237, 0.7624, 0.8158], ["Zr", 0.3895, 0.954, 0.2768], ["O", 0.9227, 0.0856, 0.15], ["O", 0.6807, 0.1144, 0.1444], ["Zr", 0.953, 0.7394, 0.2051], ["Zr", 0.2912, 0.6444, 0.7986], ["O", 0.312, 0.3351, 0.5177], ["O", 0.1255, 0.1808, 0.2161], ["O", 0.3904, 0.2758, 0.8957], ["O", 0.9645, 0.5501, 0.2559], ["Zr", 0.7891, 0.1061, 0.7669], ["Zr", 0.8503, 0.4542, 0.7492], ["O", 0.3156, 0.3528, 0.2471], ["O", 0.3372, 0.7758, 0.3552], ["O", 0.658, 0.0819, 0.9086], ["Zr", 0.019, 0.2134, 0.0459], ["Sc", 0.7378, 0.8199, 0.7337], ["Zr", 0.5015, 0.8586, 0.9574], ["O", 0.2426, 0.895, 0.1515], ["O", 0.5775, 0.6454, 0.3329], ["Zr", 0.5578, 0.0421, 0.527], ["O", 0.9368, 0.4828, 0.9139], ["Sc", 0.4811, 0.423, 0.2613], ["Zr", 0.0264, 0.8856, 0.7033], ["O", 0.8844, 0.8263, 0.5873], ["Sc", 0.1539, 0.477, 0.2478], ["O", 0.1473, 0.6706, 0.2121], ["Zr", 0.1587, 0.4587, 0.5426], ["Sc", 0.8512, 0.93, 0.4199], ["O", 0.8879, 0.1452, 0.9223], ["Zr", 0.8477, 0.6467, 0.5213], ["Sc", 0.3217, 0.7085, 0.1517], ["O", 0.1256, 0.2584, 0.8834], ["Sc", 0.1231, 0.4366, 0.8938], ["Zr", 0.591, 0.5831, 0.7135], ["Zr", 0.0861, 0.002, 0.2279], ["O", 0.4225, 0.5528, 0.1443], ["O", 0.535, 0.3376, 0.0923], ["O", 0.6202, 0.3194, 0.3455], ["O", 0.4169, 0.0976, 0.1737], ["Zr", 0.5283, 0.164, 0.0387], ["O", 0.9475, 0.0596, 0.6465], ["O", 0.5601, 0.8915, 0.3662], ["Zr", 0.2505, 0.2207, 0.3591], ["O", 0.6812, 0.984, 0.6633], ["O", 0.4536, 0.549, 0.8441], ["O", 0.2407, 0.5553, 0.4047], ["O", 0.6503, 0.7213, 0.5791], ["Sc", 0.1664, 0.881, 0.9659], ["O", 0.4291, 0.9127, 0.5757], ["O", 0.7972, 0.6548, 0.1211], ["O", 0.8112, 0.7402, 0.3647], ["O", 0.1517, 0.166, 0.5295], ["O", 0.0064, 0.8621, 0.0709], ["O", 0.8061, 0.8969, 0.2188], ["O", 0.8439, 0.2972, 0.4236], ["Zr", 0.8054, 0.991, 0.0346], ["O", 0.5837, 0.7559, 0.8192], ["O", 0.9472, 0.0811, 0.3827], ["O", 0.3347, 0.7686, 0.9489], ["O", 0.0094, 0.3794, 0.6433], ["O", 0.4019, 0.6708, 0.6395]]}, "run_times": ["r²SCAN and HSE06 on the channel's crystal in our DFT code (8 atoms): 8 s on 16 vCPUs (Intel Xeon).", "melt, quench and vibrations of the glass with PET-MAD, 6 runs (97 atoms): 780 to 2,124 s each on 4 vCPUs (AMD EPYC, Intel Xeon).", "r²SCAN relaxation of the glass in our DFT code, 6 runs (97 atoms): 97 to 454 s each on 16 vCPUs (Intel Xeon).", "levels of the glass in our DFT code, once with HSE06 and twice with dielectric-dependent PBE0, 6 runs (97 atoms): 196 to 343 s each on 16 vCPUs (AMD EPYC, Intel Xeon).", "melt and quench of the insulator on the channel with PET-MAD, 10 runs (274 atoms): 585 to 1,461 s each on 16 vCPUs (AMD EPYC, Intel Xeon).", "r²SCAN relaxation of the stack in our DFT code, 10 runs (370 atoms): 207 to 646 s each on 16 vCPUs (AMD EPYC, Intel Xeon)."]}